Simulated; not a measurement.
{"formula": "ThO2", "space_group": "Fm-3m", "property": "relaxed structure and ground state", "method": {"name": "B3LYP", "program": "dft", "in_general": "The crystal is relaxed with density functional theory in a plane-wave PAW code, using B3LYP, a hybrid functional that was fitted to molecules, with a fifth of exact exchange, with spin. DFT starts from a learned potential's guess (PET-MAD or PET-OMat) where that lies near the starting structure, and from the starting structure too where the guess goes far. A few collinear magnetic orders are tried wherever a moment survives, and the relaxation keeps the starting symmetry unless such an order lowers it. All this is at 0 K, for perfectly ordered crystals, without zero-point energy, spin–orbit coupling, a Hubbard U or long-range dispersion forces. Here r²SCAN relaxes each crystal first and searches its magnetic orders. B3LYP then relaxes it again on a coarser k-mesh, and its energy is corrected to the usual mesh by the change that r²SCAN shows between the two. In HSE06, where we tested it, that leaves an error of about 2 meV per atom in an insulator, and up to 20 in a metal. Where both functionals give a crystal no moments and a gap of over 0.15 eV, and r²SCAN shows that the coarser mesh displaces its structure, that is corrected in the same way."}, "notes": ["Thorium has no stable isotope, so this crystal is radioactive."], "values": {"volume_Å3_per_atom": 14.96, "density_g_per_cm3": 9.77, "formation_energy_eV_per_atom": -4.254, "band_gap_eV": 6.45, "least_direct_gap_eV": 6.54, "magnetic_order": "none"}, "structure": {"cell": {"a": 5.642}, "sites": [["Th", "4a", 0, 0, 0], ["O", "8c", 0.25, 0.25, 0.25]], "relaxed_in": "B3LYP", "starting_structure": "a measured one from the Crystallography Open Database", "before_relaxation": {"space_group": "Fm-3m", "cell": {"a": 5.592}, "sites": [["Th", "4a", 0, 0, 0], ["O", "8c", 0.25, 0.25, 0.25]]}}, "measured": ["Measured at an unlisted temperature: a = 5.592 Å (Hund and Dürrwächter, Zeitschrift für anorganische und allgemeine Chemie 265, 67, 1951; COD 1541590). The relaxed volume is 2.7% larger."], "notes_on_the_results": {"notes": ["Relaxed ThO₂: space group Fm-3m, 3 atoms in the primitive cell, 14.96 Å³ per atom, 9.77 g/cm³", "Neighbours: Th has 8 O at 2.44 Å [ThO₈ cube]. O has 4 Th at 2.44 Å. The shortest Th–Th distance is 3.99 Å.", "Formation energy: −4.254 eV per atom, from fcc Th (space group Fm-3m) and O₂ molecules.", "Magnetism: no moments.", "r²SCAN had relaxed the crystal to 14.65 Å³ per atom.", "Band gap (B3LYP): 6.45 eV, indirect, from a point near k = (0.52, 0.52, 0) to a point near k = (0.66, 0.66, 0.01). At their nearest, the two edges' k-points lie 0.23 Å⁻¹ apart. The least direct gap is 6.54 eV, at a point near k = (0.6, 0.6, 0). On this structure r²SCAN's gap is 4.87 eV, and its least direct gap is 4.96 eV. Here k is in the reciprocal axes of the conventional cell."]}, "run_times": {"this_calculation": ["r²SCAN single point, 4 runs (3 atoms): from 3 s (6×6×6 k-mesh, spin-polarised) to 3 s (4×4×4 k-mesh) on 4 vCPUs, summing to 12 s.", "r²SCAN relaxation (3 atoms, 6×6×6 k-mesh, 4 steps): 4 s on 4 vCPUs (Intel Xeon 6975P-C).", "B3LYP relaxation (3 atoms, 4×4×4 k-mesh, 4 steps): 7 s on 16 vCPUs (AMD EPYC).", "r²SCAN single point with band energies, 3 runs (3 atoms, 6×6×6 k-mesh): from 4 s (bands at 33 k-points) to 5 s (bands at 70 k-points) on 4 vCPUs (Intel Xeon), summing to 13 s.", "B3LYP single point with band energies (3 atoms, 5×5×5 k-mesh, bands at 3 k-points): 7 s on 16 vCPUs (AMD EPYC).", "Together these used 5.7 vCPU-minutes."]}}